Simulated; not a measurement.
{"formula": "LaPtZn2", "space_group": "Cmcm", "property": "optical response and colour of a metal", "method": {"name": "r²SCAN", "program": "dft", "known_error": "In our tests on 21 metals, its reflectance near 633 nm missed the measured one by 4 percentage points in the median, but by 19 to 28 in copper, TiN and AuAl₂, and in an earlier test by 38 in VN."}, "notes": ["The spectrum is that of independent particles, without local fields or spin–orbit coupling. The free electrons' damping isn't calculated, but taken as 0.1 eV. The transitions between bands are smeared by 0.1 eV, and their lifetimes, which would smooth peaks and dips, are left out.", "A reflectance is a flat surface's at normal incidence, and the colour is that of its mirror reflection in daylight. They and ε are means over polarisations. The film is free-standing and has that mean ε, and the sunlight is AM1.5G. The sphere is far smaller than the wavelength, and a value for a range is a mean over photon energy.", "r²SCAN misplaces the f levels of La, so the transitions from or to them are unreliable.", "The lowest plasmon is taken as the first energy at which ε₁ rises through zero with an ε₂ under 2, or under 5 if that zero is sharp. The strongest peak of energy loss can lie far higher. Over 8 eV ε₁ often grazes zero, so the plasmon can be many eV wide, and another zero could have counted. Its energy hasn't been tested against measurement."], "values": {"unscreened_plasma_energy_of_free_electrons_eV": 3.93, "least_unscreened_plasma_energy_over_polarisations_eV": 3.04, "polarisation_of_plasmon_and_onset": "along a", "lowest_plasmon_eV": 12.88, "interband_onset_eV": null, "reflectance_percent": {"450 nm": 54, "550 nm": 55, "633 nm": 53, "650 nm": 52}, "permittivity_at_633_nm": {"ε1": 3.2, "ε2": 22}, "interband_ε2": {"0.5 eV": 66, "0.75 eV": 36, "1 eV": 29, "1.25 eV": 22, "1.5 eV": 19, "2 eV": 22, "3 eV": 12, "5 eV": 6.5}, "colour_CIELAB": {"L*": 79, "a*": -1, "b*": 1, "C*": 1}, "sunlight_absorbed_by_an_opaque_piece_percent": 42, "daylight_through_a_10_nm_film_percent": 22, "width_of_hyperbolic_range_eV": 0.0, "absorption_of_a_small_sphere_in_water_um2_per_um3": {"400 to 700 nm": 16, "700 to 1350 nm": 6.3}, "mean_interband_ε2_from_800_to_2500_nm": 31}, "structure": {"cell": {"a": 4.268, "b": 10.058, "c": 7.479}, "sites": [["La", "4c", 0, 0.0699, 0.25], ["Pt", "4c", 0, 0.786, 0.25], ["Zn", "8f", 0, 0.3528, 0.0561]], "relaxed_in": "r²SCAN", "starting_structure": "a calculated one from the Alexandria database"}, "ground_state": {"method": "r²SCAN", "program": "dft", "energy_above_hull_meV_per_atom": 11, "magnetic_order": "none"}, "notes_on_the_results": {"notes": ["The free electrons' plasma energy is 3.93 eV (4.8 along a, 3.0 along b and 3.8 along c). The plasmon is given for light polarised along a, where the crystal conducts best. That polarisation's ε₁ first rises through zero at 1.48 eV, but with an ε₂ of 23 that is too damped to count as a plasmon. The lowest zero that is sharp, or has little loss, is the plasmon at 12.88 eV.", "For light polarised along a, the ε₂ of the transitions between bands is already over 1 at 0.3 eV, the lowest energy that is looked at, so no onset is given. A clear window, in which it stays under 1 just above the plasmon, is looked for only where the plasmon lies under 5 eV.", "At 633 nm, by axis, ε is −0.14 + 26i along a, 8.2 + 25i along b and 1.4 + 15i along c. Depending on the polarisation, it reflects 58% along a, 54% along b and 47% along c, a contrast of 11 points.", "The absorption of a small sphere of it in water has no strong, clear peak between 0.5 and 5 eV, but rises to 75 μm² per μm³ by 5 eV. The sphere's plasmon needs ε₁ near −3.5 and a small ε₂.", "From 1.95 eV to 3.28 eV, ε₁ is negative for one polarisation and positive for another, and that is the widest of several such stretches. But to count as hyperbolic it has to be larger in size than ε₂ in both, and no such range is 0.05 eV wide. Within that stretch it comes nearest at 2.96 eV, where ε is −6.7 + 9.2i along a, −2.9 + 15i along b and 2.4 + 12i along c."]}, "run_times": {"this_property": ["r²SCAN single point with independent-particle optics (8 atoms, 400 k-points, 81 empty bands, k·p interpolation between the k-points): 53 min on 4 vCPUs (AMD EPYC)."]}}